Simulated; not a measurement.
{"formula": "Cs2CdGe3S8", "space_group": "P2_12_12_1", "property": "relaxed structure and ground state", "method": {"name": "r²SCAN+D4", "program": "dft", "in_general": "The crystal is relaxed with density functional theory in a plane-wave PAW code, using r²SCAN+D4, with spin. That is r²SCAN, a meta-GGA functional, with the D4 correction for dispersion forces. DFT starts from a learned potential's guess (PET-MAD or PET-OMat) where that lies near the starting structure, and from the starting structure too where the guess goes far. A few collinear magnetic orders are tried wherever a moment survives, and the relaxation keeps the starting symmetry unless such an order lowers it. All this is at 0 K, for perfectly ordered crystals, without zero-point energy, spin–orbit coupling or a Hubbard U. D4 adds an attraction between pairs of atoms, whose strength goes by their elements, their numbers of neighbours and their estimated charges, and a term for triples. For many elements the pairs' strength can change abruptly with the number of neighbours, which put steps of up to 40 meV per atom in the energies of their measured crystals as we scaled the cells. Such steps turned up with Be, Na, Mg, K, Ca, Cr, Mn, Fe, Co, Ni, Rb, Sr, Tc, Ru, Pd, In, Sn, Cs, Ba, Eu, Re, Os, Tl and Pb, though seldom with some of them. Smaller ones, of up to about 7 meV per atom, also turned up with some of the other elements, most often Mo and W."}, "notes": ["The dispersion term of r²SCAN+D4 can change abruptly with an atom's number of neighbours. As we scaled measured crystals' cells, this put steps of up to 5 meV per atom in the energies of some with Cs. We didn't check this crystal or its elements' references for such a step. One could make its cell and energy wrong."], "values": {"volume_Å3_per_atom": 28.69, "density_g_per_cm3": 3.52, "formation_energy_eV_per_atom": -0.829, "band_gap_eV": 2.75, "least_direct_gap_eV": 2.75, "magnetic_order": "none"}, "structure": {"cell": {"a": 7.454, "b": 12.565, "c": 17.155}, "sites": [["Cs", "4a", 0.229, 0.195, 0.3492], ["Cs", "4a", 0.2465, 0.1299, 0.9458], ["Cd", "4a", 0.0262, 0.9983, 0.6523], ["Ge", "4a", 0.0267, 0.5303, 0.3455], ["Ge", "4a", 0.2322, 0.5498, 0.6769], ["Ge", "4a", 0.2402, 0.5543, 0.0174], ["S", "4a", 0.0019, 0.1195, 0.7697], ["S", "4a", 0.0077, 0.4216, 0.2388], ["S", "4a", 0.0073, 0.1151, 0.5309], ["S", "4a", 0.0109, 0.4138, 0.4481], ["S", "4a", 0.2129, 0.1293, 0.1509], ["S", "4a", 0.2121, 0.3781, 0.6372], ["S", "4a", 0.2322, 0.3821, 0.0556], ["S", "4a", 0.2368, 0.3706, 0.8434]], "relaxed_in": "r²SCAN+D4", "starting_structure": "a measured one from the Crystallography Open Database", "before_relaxation": {"space_group": "P2_12_12_1", "cell": {"a": 7.419, "b": 12.51, "c": 17.084}, "sites": [["Cs", "4a", 0.231, 0.1928, 0.3487], ["Cs", "4a", 0.2479, 0.1322, 0.9452], ["Cd", "4a", 0.0298, 0.9992, 0.6518], ["Ge", "4a", 0.029, 0.5297, 0.3461], ["Ge", "4a", 0.2315, 0.5481, 0.6774], ["Ge", "4a", 0.239, 0.5552, 0.0172], ["S", "4a", 0.0041, 0.1182, 0.7701], ["S", "4a", 0.009, 0.4218, 0.2393], ["S", "4a", 0.0097, 0.1158, 0.5307], ["S", "4a", 0.0124, 0.4124, 0.448], ["S", "4a", 0.2104, 0.1294, 0.15], ["S", "4a", 0.2138, 0.3768, 0.6371], ["S", "4a", 0.2323, 0.3833, 0.056], ["S", "4a", 0.2336, 0.3716, 0.8437]]}}, "measured": ["Measured at an unlisted temperature: a = 7.419 Å, b = 12.510 Å and c = 17.084 Å (Morris et al., Chemistry of Materials, 2013; COD 4001809). The relaxed volume is 1.3% larger. In the measured cell, the relaxed fractional coordinates put every atom within 0.04 Å of its measured place."], "notes_on_the_results": {"notes": ["Relaxed Cs₂CdGe₃S₈: space group P2_12_12_1, 56 atoms in the primitive cell, 28.69 Å³ per atom, 3.52 g/cm³", "Neighbours: Cs1 has 10 S at 3.50 to 4.29 Å and 5 Ge at 4.28 to 4.54 Å [1 more S at 4.64 Å]. Cs2 has 9 S at 3.50 to 3.87 Å. Cd has 4 S (1 at 2.52, 2 at 2.53 and 1 at 2.55 Å) [CdS₄ tetrahedron, angles 101 to 116°]. Ge1, Ge2 and Ge3 have 4 S at 2.16 to 2.29 Å [GeS₄ tetrahedron, angles 95 to 117°]. S1 and S5 have 1 Ge at 2.16 to 2.18 Å, 1 Cd at 2.52 to 2.53 Å (Ge–S–Cd 99 to 106°) and 2 Cs at 3.50 to 3.70 Å. S2 and S7 have 2 Ge at 2.24 to 2.29 Å (84 to 103° apart) and 3 Cs at 3.62 to 4.15 Å. S3 has 1 Ge at 2.16 Å, 1 Cd at 2.55 Å (Ge–S–Cd 99°) and 3 Cs (1 at 3.67, 1 at 3.77 and 1 at 3.87 Å). S4 has 2 Ge at 2.24 and 2.29 Å (105° apart) and 3 Cs (1 at 3.62, 1 at 3.79 and 1 at 4.29 Å). S6 has 2 Ge at 2.25 and 2.27 Å (85° apart) and 2 Cs at 3.72 and 3.97 Å. S8 has 1 Ge at 2.16 Å, 1 Cd at 2.53 Å (Ge–S–Cd 105°) and 1 Cs at 3.50 Å. The shortest Ge–Ge distance is 3.04 Å and Cd–Ge 3.57 Å.", "Formation energy: −0.829 eV per atom, from bcc Cs (space group Im-3m), hcp Cd (space group P6_3/mmc), Ge (space group Fd-3m) and orthorhombic S₈ (space group Fddd).", "Magnetism: no moments survive from a start with parallel spins.", "Band gap (r²SCAN+D4): 2.75 eV, direct, at a point near k = (0, 0.22, 0). Here k is in the reciprocal axes of the conventional cell."]}, "run_times": {"this_calculation": ["The learned potential PET-MAD, first guess at the structure, which DFT may not use (56 atoms): 31 s on 4 vCPUs (Intel Xeon).", "r²SCAN+D4 single point, 2 runs (56 atoms): 28 s (8 k-points, spin-polarised) and 53 s (45 k-points) on 16 vCPUs (AMD EPYC).", "r²SCAN+D4 relaxation (56 atoms, 8 k-points, 6 steps): 42 s on 16 vCPUs (AMD EPYC).", "r²SCAN+D4 single point with band energies, 2 runs (56 atoms, 8 k-points): 47 s (bands at 15 k-points) and 53 s (bands at 28 k-points) on 16 vCPUs (AMD EPYC).", "Together these used 62 vCPU-minutes."]}}